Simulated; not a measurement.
{"step": "cyclo[CH(SiCl)CHCHCHCH]* → (Cp)* + SiCl*", "abbreviations": {"Cp": "cyclopentadienyl, C5H5"}, "face": "hexagonal MoSi₂(10-11)", "about": "Part of a network of reactions for the thermal atomic layer deposition of MoSi2 on itself. The slab was cut from the crystal at rev-vdW-DF2's lattice (a = 4.612, c = 6.600 Å), and is 6.8 Å thick, with its lowest 45% of atoms held and Si outermost. In rev-vdW-DF2 it had the lowest surface energy, by only 0.7%, of 24 endings of 6 low-index faces that aren't polar, each in its smallest cell, at chemical potentials midway between those of the film's equilibria with its two neighbouring solids. In rev-vdW-DF2's tests of this slab with Cl, CO and an adatom, a finer k-mesh than the energies' moved an energy of adsorption by up to 0.02 eV (1.5%), a wider cell (where the site was the same) by 0.02 eV (1.3%), and more held layers by 0.03 eV (2.0%), where the percentages are of those energies' mean size. The solid MoSi2 of a cycle's reactions is the usual form, against which this one's static energy is +0.028 eV an atom in rev-vdW-DF2. The film is taken to be this form of the crystal, though it may grow in another, or be amorphous.", "method": "Plane-wave PAW DFT in our DFT code. rev-vdW-DF2 made the structures and vibrations, from starts that learned potentials proposed, and r²SCAN+rVV10, optB88-vdW and RPBE are single points on those structures. optB88-vdW is close kin to rev-vdW-DF2, so their agreement shows little, and RPBE has no dispersion, so it binds large fragments too weakly. A star marks what is adsorbed. Each fragment is alone in its cell on a clean face, where a film that grows is crowded and rough. Energies are electronic, with no zero-point energy unless they say so. The slab is Mo18Si42, with its lowest 27 atoms held, in a cell of 1.07 nm² by 25 Å, with a dipole correction. Its k-mesh is 2×2 shifted for structures and 3×3 for energies, which are extrapolated from a Gaussian smearing of 0.2 eV. Each energy had a search for lower electronic states. rev-vdW-DF2's also tested for a magnet, and the other methods have spin only where it found one. Wavenumbers are with the slab held still, so by the reduced mass the stretch of a bond to one of its atoms is too low, by up to about half where that atom is much the lighter. Reactants and products are each at their lowest found, and apart, from runs that aren't among those timed here. Atoms count as bonded within 1.22 times the sum of their covalent radii plus 0.1 Å, and hollows of different stacking aren't told apart.", "search": "The learned potential PET-MAD began 18 scans and 40 guesses with the bonds half made, and refined the lowest, which it also tried at 24 other places. Another learned potential climbed from 32 copies of the lowest tops. DFT tried 3 of the lowest paths, and a lower one may exist. Moves between sites and conformers are taken to be faster than the step. One calculator jumped between all these structures, which is the likely cause of any warning on its trajectory's energy.", "known_errors": ["Against 15 barriers of small molecules on Ru, Rh, Ir and NiAl, derived from measurements (three are those of functionals that match molecular beams, one of them RPBE), the mean absolute error was 0.41 eV (46% of the mean size) in rev-vdW-DF2, 0.50 (55%) in r²SCAN+rVV10, 0.35 (39%) in optB88-vdW and 0.16 (18%) in RPBE. On average rev-vdW-DF2 put the 7 from the gas 0.56 eV (77%) too low, the 5 splittings on the surface 0.29 eV (31%) too low and the 3 recombinations 0.28 eV (22%) too high. In rev-vdW-DF2, 29 differences between them of over 0.2 eV (0.87 on average) were 58% off, and 86% had the right sign. So rev-vdW-DF2 missed our pass mark (0.2 eV and 25%, with differences under 50% off and 85% right in sign). RPBE met it. Trends between faces are barely tested. No measured case had a halogen, a precursor or a large ligand, or was on Mo or a silicide.", "A random 162 steps were searched again on PET-MAD alone, about three times as hard and from another seed. In rev-vdW-DF2 its top was over 0.1 eV lower (about 14% of a typical barrier) in 24, and that much higher in 11. Only 10 of the lower ones were converged saddles that lead to the products, and those were at most 0.5 eV lower.", "As a test of the program alone, VASP made r²SCAN+rVV10 single points on the same structures for 1099 steps of smaller fragments without spin. Its barriers differed from our DFT code's by a mean 0.004 eV (0.6% of their mean size), and by at most 0.03."], "outcome": "The top is a saddle that was converged on DFT's forces, with a negative curvature along its mode. DFT relaxations from its two sides gave the structures before and after it. Those could stop at 0.05 eV/Å, so either may be a shelf and no true minimum.", "top_above_the_reactants_eV": {"rev-vdW-DF2": 0.94, "r²SCAN+rVV10": 0.97, "optB88-vdW": 1.01, "RPBE": 0.81, "range": "0.20 eV, 21% of their mean size (0.07 eV without RPBE)"}, "reaction_energy_eV": {"rev-vdW-DF2": 0.35, "r²SCAN+rVV10": 0.38, "optB88-vdW": 0.42, "RPBE": 0.17, "range": "0.25 eV, 76% of their mean size (0.07 eV without RPBE)", "signs": "agree"}, "rates": {"about": "By transition-state theory, at kT/h over the highest in free energy of the top and the two sides, with no tunnelling, diffusion or count of equivalent paths. Where two fragments meet, a constant is per site, and is to be multiplied by both coverages. The adsorbate's atoms vibrate harmonically on a rigid slab, with imaginary modes and those under 50 cm⁻¹ raised to that, which understates the entropy of what is loosely bound.", "°C": [200, 300, 400], "forward": {"rev-vdW-DF2_zero_point_change_to_the_top_eV": -0.04, "rev-vdW-DF2_prefactor_over_the_top_at_300_°C_per_s": "2.0e+13", "log10_rate_constant_per_s": {"rev-vdW-DF2": [3.6, 5.4, 6.6], "r²SCAN+rVV10": [3.3, 5.1, 6.4], "optB88-vdW": [2.9, 4.8, 6.1], "RPBE": [5.1, 6.6, 7.6], "range": [2.2, 1.8, 1.5], "range_without_RPBE": [0.7, 0.6, 0.5]}}, "backward": {"rev-vdW-DF2_zero_point_change_to_the_top_eV": -0.01, "rev-vdW-DF2_prefactor_over_the_top_at_300_°C_per_s": "9.4e+11", "log10_rate_constant_per_s": {"rev-vdW-DF2": [5.8, 6.8, 7.6], "r²SCAN+rVV10": [5.7, 6.8, 7.6], "optB88-vdW": [5.7, 6.8, 7.6], "RPBE": [5.3, 6.5, 7.3], "range": [0.5, 0.3, 0.3], "range_without_RPBE": [0.1, 0.0, 0.0]}}}, "in_rev-vdW-DF2": {"apart": {"cyclo[CH(SiCl)CHCHCHCH]*": "Si to 1 Mo and 1 Si; C to 1 Si (×2)", "(Cp)*": "C to 1 Si (×2)", "SiCl*": "Si to 2 Mo and 3 Si"}, "along_the_path": {"before": {"eV_against_the_top_on_the_structures_mesh": -0.59, "parting_Si2–C3_Å": 2.0, "bonded": "Si to 1 Mo and 3 Si; C to 1 Si (×2)"}, "top": {"eV_against_the_top_on_the_structures_mesh": 0.0, "parting_Si2–C3_Å": 2.89, "bonded": "Si to 1 Mo and 4 Si; C to 1 Si (×2)"}, "after": {"eV_against_the_top_on_the_structures_mesh": -0.02, "parting_Si2–C3_Å": 3.22, "bonded": "Si to 1 Mo and 4 Si; C to 1 Si (×2)"}}, "at_the_top": {"bonds_to_the_slab_Å": {"Si2–Si(s)": [2.37, 2.48, 2.55, 2.83], "Si2–Mo(s)": [2.64], "C9–Si(s)": [2.08], "C11–Si(s)": [2.0]}, "own_bonds_Å": {"Cl1–Si2": 2.16, "C3–C5": 1.4, "C5–C7": 1.39, "C7–C9": 1.45, "C3–C11": 1.46, "C9–C11": 1.52}, "bader_charge_e": -0.97, "bader_charges_e": {"Cl1": -0.73, "Si2": 0.47, "C3": -0.08, "C5": -0.01, "C7": -0.02, "C9": -0.42, "C11": -0.52}, "work_function_eV": {"clean": 5.07, "with_it": 4.45}, "d_band_centre_of_the_bonded_atoms_when_clean_eV": -0.28, "largest_move_of_a_slab_atom_Å": 0.32, "wavenumbers_cm-1": "33i 72 82 88 140 145 157 183 236 279 293 420 551 632 738 773 798 812 846 888 917 942 974 1043 1062 1087 1201 1221 1312 1401 1435 2982 3003 3107 3122 3135", "structure_Å": "Cl1 0.00 0.00 2.45; Si2 0.37 -1.23 0.72; C3 -0.10 -3.39 2.59; H4 -0.82 -2.61 2.83; C5 1.20 -3.49 3.10; H6 1.70 -2.72 3.70; C7 1.75 -4.70 2.73; H8 2.75 -5.05 2.99; C9 0.84 -5.44 1.88; H10 0.67 -6.50 2.13; C11 -0.39 -4.56 1.77; H12 -1.36 -5.06 1.93; Mo(s) 0.60 -0.26 -1.72; Si(s) 1.54 -2.68 -1.03; Si(s) -1.62 -1.50 -0.53; Si(s) -0.55 -3.79 -0.07; Si(s) 2.62 -0.38 0.08; Si(s) 1.60 -5.75 -0.04"}}, "run_times": ["a search for a fragment's poses with the learned potential PET-MAD (72 atoms): 744 s on 16 vCPUs (AMD EPYC).", "a search for a step's saddles with the learned potential PET-MAD (72 atoms): 972 s on 16 vCPUs (AMD EPYC).", "rev-vdW-DF2 search for a saddle and its ends in our DFT code, with the learned potential PET-MAD choosing the steps, 2 runs (72 atoms): 320 to 910 s each on 16 vCPUs (AMD EPYC, Intel Xeon).", "rev-vdW-DF2 relaxation of a slab in our DFT code (60 atoms): 35 s on 16 vCPUs (Intel Xeon).", "rev-vdW-DF2 single point on a slab in our DFT code, with a search for lower electronic states, 3 runs (60 to 72 atoms): 21 to 226 s each on 16 vCPUs (AMD EPYC, Intel Xeon).", "r²SCAN+rVV10 single point on a slab in our DFT code, with a search for lower electronic states, 2 runs (60 to 72 atoms): 94 to 97 s each on 16 vCPUs (AMD EPYC, Intel Xeon).", "optB88-vdW single point on a slab in our DFT code, with a search for lower electronic states, 2 runs (60 to 72 atoms): 38 to 64 s each on 16 vCPUs (Intel Xeon).", "RPBE single point on a slab in our DFT code, with a search for lower electronic states, 2 runs (60 to 72 atoms): 33 to 39 s each on 16 vCPUs (Intel Xeon).", "searches for saddles and their ends with a learned potential, and not DFT (72 atoms): 27 s on one shared H100.", "rev-vdW-DF2 force constants of an adsorbate by finite differences in our DFT code, 2 runs (72 atoms): 515 to 516 s each on 16 vCPUs (Intel Xeon)."]}